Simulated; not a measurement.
{"material": "amorphous SiO₂/largely crystalline HfO₂ with an oxide layer of 75% Ba and 25% B", "family": "dipole layers between amorphous silica and largely crystalline hafnia", "design": {"dopant": "B", "codopant": "Ba", "share": 75}, "added_cations_1e14_per_cm2": {"B": 1.81, "Ba": 5.44}, "method": "Learned potentials made this structure. NEP89 quenched the two films, and PET-MAD relaxed them, and then, with every mass set to 25 u, melted the middle of the stack at 5000 K, held it at 3200 K for 4.5 ps, cooled it to 1400 K in 9 ps and then to 100 K, and relaxed it. r²SCAN at 500 eV (PAW, Γ point, dipole correction) then relaxed it for up to 12 steps, towards 0.12 eV/Å. Atoms tagged 0 stayed where the potentials put them, and those tagged 2 moved as one body. The undoped stacks' and crystalline oxides' values were calculated beforehand in the DFT code, with the same PAW files. A threshold shift is the vacuum step of a blank, which is the same stack with a layer of HfO₂, less this stack's.", "check_against_measurements": "This method missed its check: for six elements, differences between mean shifts were 0.32 V off, where 0.25 was allowed and predicting no change gives 0.44. That supports a large change's direction, and not its size. The other quantities are unchecked. No measured shift was compared for B. No measured shift was compared for Ba.", "limits": "There is no silicon channel, gate metal or fixed charge, and the layer was put at the interface by hand. The potentials have no explicit long-range electrostatics. PET-MAD's energies favour large dipoles more than r²SCAN's do, so it probably exaggerates differences between layers. The slab's free faces can set its gap. The melt's height is fixed by an assumed volume for each oxide, which the added thickness mostly repeats.", "note": "This is one small glass. Its step scatters from glass to glass by 0.6 to 1.2 V, depending on the layer, so only the mean of many is a prediction. A state's shares are as the DFT code divides it among the atoms, and another division would give other shares.", "zero_of_the_shifts": "The blank only adds HfO₂ to HfO₂, which should shift nothing, yet its vacuum step lies 0.26 ± 0.05 V from that of the stack with no layer, for an unknown cause. So the zero of these shifts is unsure by about that much, and those from the blank were mostly more negative than the measured ones.", "threshold_shift_of_all_cells_V": {"mean": -1.201, "standard_error": 0.093, "cells": 127, "mean_from_the_stack_with_no_layer": -0.94}, "r2SCAN": {"vacuum_step_hafnia_less_silica_eV": -0.958, "slab_gap_eV": 3.645, "highest_filled_state_shares": {"Si": 0.03, "O": 0.93, "Hf": 0.0, "B": 0.0, "Ba": 0.04}, "lowest_empty_state_shares": {"Si": 0.0, "O": 0.46, "Hf": 0.43, "B": 0.0, "Ba": 0.11}, "threshold_shift_V": -0.907, "largest_force_left_eV_per_angstrom": 0.094, "dopants": {"B": {"effective_coordination_number": 2.92, "oxygen_bond_angstrom": 1.376, "share_of_its_oxygens_on_Si": 0.33, "share_of_its_oxygens_on_Hf": 0.33}, "Ba": {"effective_coordination_number": 4.78, "oxygen_bond_angstrom": 2.658, "share_of_its_oxygens_on_Si": 0.64, "share_of_its_oxygens_on_Hf": 0.36}}, "Si_O_Si_bridges": 42, "oxygens_on_one_Si": 12, "O_O_bonds": 0}, "structure_from_the_learned_potentials": {"cell_angstrom": [10.5, 10.5, 30.0], "elements": "Si O O O O Si O Si O O O O O O O O Si O O O O Si Si O Si Si Si Si O O O O O O O O O Si O O O Si Si O O O Si O Si Si Si Si O O Si O O O O O O O Si Si O O Si Si O Si O O O O O O O Hf O O O O O O Hf Hf Hf Hf Hf Hf Hf O O Hf Hf Hf Hf Hf Hf Hf Hf Hf Hf O O O O O Hf O O O Hf O O Hf O O O O O O O O O O O O O Hf O O Hf O O O O O Hf O O O O O O O B O O Ba Ba O O Ba Ba Ba B O O Ba O", "tags": "00000110011001011111111110001000100000011011111001110100100101001111111022111212111212111222212111111221221221112122111222122212221122221112211211111111111111111", "positions_angstrom": [[9.438, 1.567, 7.603], [3.667, 6.087, 7.762], [10.252, 8.343, 5.982], [7.912, 2.169, 7.756], [0.241, 3.894, 8.884], [3.746, 3.162, 17.088], [7.055, 1.116, 14.563], [0.986, 3.529, 7.51], [6.335, 0.138, 7.517], [8.454, 1.985, 12.398], [5.539, 9.535, 10.33], [3.45, 8.221, 9.285], [4.907, 9.695, 5.625], [2.329, 3.82, 12.711], [9.073, 8.654, 8.482], [2.804, 5.843, 10.889], [1.465, 6.674, 11.235], [6.125, 0.957, 12.058], [0.369, 5.464, 11.21], [3.856, 8.353, 11.866], [0.834, 7.72, 10.116], [8.837, 9.744, 11.384], [7.451, 0.892, 13.065], [3.552, 8.12, 14.499], [10.024, 4.868, 9.972], [6.342, 1.71, 7.872], [2.511, 9.424, 8.695], [1.383, 8.343, 6.186], [1.287, 1.574, 13.666], [2.467, 2.821, 7.633], [5.47, 8.047, 7.566], [5.261, 2.635, 7.056], [7.618, 4.403, 13.096], [9.355, 0.16, 6.822], [1.267, 4.969, 6.836], [10.402, 2.577, 6.747], [9.43, 6.233, 9.222], [3.481, 10.419, 6.037], [10.253, 1.352, 8.997], [1.886, 10.455, 9.754], [5.368, 6.898, 9.916], [2.72, 5.62, 6.516], [2.823, 8.438, 13.12], [8.928, 3.974, 10.797], [5.99, 1.662, 9.479], [6.358, 7.612, 12.196], [3.447, 4.549, 11.716], [7.583, 8.795, 6.237], [6.082, 9.27, 6.702], [6.316, 0.429, 10.516], [5.297, 8.119, 11.157], [9.749, 7.745, 9.662], [2.229, 6.995, 5.752], [1.038, 2.168, 11.095], [9.071, 9.065, 6.893], [2.196, 9.582, 5.467], [4.12, 3.536, 10.717], [1.453, 8.596, 7.792], [3.56, 4.339, 5.849], [7.891, 0.067, 10.346], [3.37, 10.364, 7.677], [10.299, 10.38, 11.229], [4.518, 7.212, 8.574], [3.714, 2.834, 6.536], [10.288, 3.59, 13.124], [4.583, 5.08, 12.744], [1.116, 2.773, 12.596], [8.788, 3.572, 12.447], [1.612, 7.394, 12.669], [0.628, 0.846, 10.257], [2.368, 2.239, 17.126], [3.457, 1.497, 5.606], [0.353, 9.75, 22.507], [3.858, 1.976, 22.715], [2.235, 8.575, 20.845], [0.378, 9.013, 16.193], [0.343, 8.404, 19.135], [7.356, 0.503, 24.095], [5.535, 3.365, 20.734], [7.352, 9.749, 22.508], [5.143, 2.314, 17.049], [7.22, 6.176, 18.818], [3.977, 6.222, 18.886], [5.604, 6.91, 24.526], [7.375, 4.729, 20.345], [3.856, 0.502, 24.094], [9.115, 2.109, 18.909], [7.392, 10.039, 20.356], [2.263, 7.434, 19.086], [2.104, 8.341, 22.991], [9.105, 3.094, 23.011], [9.103, 4.468, 24.48], [2.106, 1.653, 24.531], [8.933, 7.44, 19.006], [5.605, 8.34, 22.991], [0.332, 9.97, 20.401], [2.042, 2.005, 19.205], [5.717, 2.043, 19.032], [5.616, 7.336, 19.316], [3.874, 4.771, 20.38], [3.868, 10.049, 20.417], [7.354, 5.76, 24.105], [3.854, 5.76, 24.105], [5.603, 8.603, 20.866], [9.104, 6.909, 24.526], [5.603, 9.714, 24.458], [7.286, 8.693, 18.774], [2.102, 4.468, 24.48], [5.606, 3.092, 23.012], [1.565, 7.193, 17.217], [0.39, 3.453, 18.843], [5.672, 0.623, 20.586], [0.354, 5.759, 24.104], [5.62, 5.881, 20.748], [3.852, 4.5, 22.526], [0.355, 0.503, 24.094], [9.106, 0.624, 20.496], [9.337, 2.129, 16.979], [3.828, 0.97, 18.952], [0.353, 4.501, 22.524], [5.604, 4.468, 24.479], [7.355, 4.502, 22.525], [2.151, 3.336, 20.859], [0.355, 1.978, 22.715], [9.107, 9.713, 24.459], [2.103, 6.909, 24.524], [7.359, 0.86, 18.662], [3.855, 7.224, 22.709], [0.354, 7.223, 22.707], [9.105, 8.339, 22.991], [9.293, 5.842, 20.198], [9.102, 3.373, 20.863], [2.106, 3.092, 23.011], [9.106, 1.652, 24.533], [7.354, 7.223, 22.708], [7.356, 1.978, 22.716], [9.655, 7.173, 17.151], [7.386, 3.378, 18.901], [0.335, 4.577, 20.475], [5.607, 1.652, 24.533], [2.106, 9.715, 24.459], [3.751, 3.57, 18.738], [8.975, 8.586, 20.832], [3.85, 9.748, 22.506], [8.249, 9.96, 12.882], [8.934, 8.186, 10.986], [0.367, 7.829, 16.814], [3.416, 0.859, 14.422], [2.056, 9.894, 13.128], [6.322, 4.618, 10.692], [2.86, 9.821, 16.401], [0.437, 0.812, 18.815], [3.916, 8.729, 18.797], [0.518, 3.762, 16.054], [5.648, 6.591, 14.312], [8.611, 10.372, 16.19], [2.326, 0.605, 13.714], [3.643, 4.245, 15.951], [1.926, 5.828, 20.272], [5.015, 2.769, 14.168], [2.078, 0.579, 20.71]]}, "structure_after_r2SCAN": {"cell_angstrom": [10.5, 10.5, 30.0], "elements": "Si O O O O Si O Si O O O O O O O O Si O O O O Si Si O Si Si Si Si O O O O O O O O O Si O O O Si Si O O O Si O Si Si Si Si O O Si O O O O O O O Si Si O O Si Si O Si O O O O O O O Hf O O O O O O Hf Hf Hf Hf Hf Hf Hf O O Hf Hf Hf Hf Hf Hf Hf Hf Hf Hf O O O O O Hf O O O Hf O O Hf O O O O O O O O O O O O O Hf O O Hf O O O O O Hf O O O O O O O B O O Ba Ba O O Ba Ba Ba B O O Ba O", "tags": "00000110011001011111111110001000100000011011111001110100100101001111111022111212111212111222212111111221221221112122111222122212221122221112211211111111111111111", "positions_angstrom": [[9.438, 1.567, 7.603], [3.667, 6.087, 7.762], [10.252, 8.343, 5.982], [7.912, 2.169, 7.756], [0.241, 3.894, 8.884], [3.932, 3.208, 17.136], [7.148, 1.119, 14.579], [0.986, 3.529, 7.51], [6.335, 0.138, 7.517], [8.61, 1.931, 12.422], [5.454, 9.629, 10.372], [3.45, 8.221, 9.285], [4.907, 9.695, 5.625], [2.398, 3.837, 12.573], [9.073, 8.654, 8.482], [2.812, 5.962, 10.909], [1.447, 6.734, 11.253], [6.209, 1.043, 12.071], [0.39, 5.491, 11.204], [3.799, 8.402, 11.877], [0.811, 7.757, 10.123], [8.807, 9.698, 11.37], [7.536, 0.898, 13.077], [3.498, 8.192, 14.51], [10.047, 4.878, 9.972], [6.342, 1.71, 7.872], [2.511, 9.424, 8.695], [1.383, 8.343, 6.186], [1.406, 1.699, 13.728], [2.467, 2.821, 7.633], [5.47, 8.047, 7.566], [5.261, 2.635, 7.056], [7.63, 4.314, 13.066], [9.355, 0.16, 6.822], [1.267, 4.969, 6.836], [10.402, 2.577, 6.747], [9.43, 6.233, 9.222], [3.481, 10.419, 6.037], [10.253, 1.352, 8.997], [1.891, 10.454, 9.754], [5.37, 6.963, 9.936], [2.72, 5.62, 6.516], [2.77, 8.518, 13.132], [8.976, 3.958, 10.797], [6.001, 1.684, 9.48], [6.305, 7.729, 12.223], [3.495, 4.621, 11.604], [7.583, 8.795, 6.237], [6.082, 9.27, 6.702], [6.314, 0.471, 10.534], [5.241, 8.192, 11.165], [9.735, 7.746, 9.663], [2.229, 6.995, 5.752], [1.028, 2.111, 11.123], [9.071, 9.065, 6.893], [2.196, 9.582, 5.467], [4.158, 3.731, 10.488], [1.453, 8.596, 7.792], [3.56, 4.339, 5.849], [7.862, 0.024, 10.335], [3.37, 10.364, 7.677], [10.278, 10.304, 11.178], [4.518, 7.212, 8.574], [3.714, 2.834, 6.536], [10.35, 3.634, 13.106], [4.638, 5.081, 12.664], [1.17, 2.808, 12.573], [8.849, 3.537, 12.436], [1.556, 7.479, 12.683], [0.612, 0.814, 10.255], [2.581, 2.247, 17.169], [3.457, 1.497, 5.606], [0.568, 9.793, 22.558], [4.072, 2.019, 22.766], [2.458, 8.618, 20.89], [0.531, 9.125, 16.231], [0.556, 8.455, 19.208], [7.571, 0.547, 24.147], [5.733, 3.413, 20.763], [7.567, 9.793, 22.56], [5.349, 2.4, 17.098], [7.438, 6.218, 18.897], [4.202, 6.267, 18.929], [5.819, 6.954, 24.578], [7.595, 4.768, 20.397], [4.07, 0.545, 24.146], [9.339, 2.148, 18.95], [7.601, 10.086, 20.407], [2.485, 7.492, 19.128], [2.319, 8.384, 23.043], [9.32, 3.137, 23.062], [9.318, 4.511, 24.532], [2.32, 1.697, 24.582], [9.141, 7.492, 19.072], [5.82, 8.384, 23.042], [0.548, 10.022, 20.458], [2.254, 2.057, 19.263], [5.937, 2.09, 19.082], [5.83, 7.375, 19.391], [4.078, 4.82, 20.424], [4.087, 10.099, 20.468], [7.568, 5.803, 24.157], [4.069, 5.804, 24.156], [5.814, 8.658, 20.923], [9.318, 6.953, 24.578], [5.818, 9.758, 24.51], [7.491, 8.738, 18.822], [2.317, 4.511, 24.531], [5.82, 3.136, 23.063], [1.763, 7.334, 17.262], [0.609, 3.497, 18.882], [5.894, 0.681, 20.64], [0.569, 5.803, 24.156], [5.828, 5.926, 20.812], [4.067, 4.544, 22.577], [0.57, 0.547, 24.146], [9.316, 0.668, 20.547], [9.543, 2.152, 17.025], [4.05, 1.031, 19.017], [0.568, 4.545, 22.576], [5.819, 4.512, 24.531], [7.57, 4.546, 22.576], [2.364, 3.383, 20.915], [0.57, 2.022, 22.767], [9.322, 9.756, 24.511], [2.318, 6.953, 24.576], [7.57, 0.902, 18.703], [4.069, 7.267, 22.761], [0.568, 7.267, 22.759], [9.32, 8.382, 23.043], [9.517, 5.88, 20.232], [9.319, 3.416, 20.912], [2.321, 3.136, 23.062], [9.32, 1.696, 24.584], [7.569, 7.266, 22.76], [7.571, 2.021, 22.768], [9.85, 7.275, 17.213], [7.6, 3.427, 18.953], [0.552, 4.617, 20.523], [5.822, 1.696, 24.585], [2.32, 9.758, 24.511], [3.903, 3.635, 18.772], [9.179, 8.627, 20.884], [4.064, 9.792, 22.558], [8.256, 9.934, 12.874], [8.884, 8.136, 10.983], [0.547, 7.947, 16.869], [3.532, 0.908, 14.411], [2.062, 10.003, 13.144], [6.409, 4.709, 10.674], [2.977, 9.938, 16.461], [0.654, 0.854, 18.871], [4.132, 8.785, 18.84], [0.766, 3.747, 16.026], [5.528, 6.656, 14.29], [8.734, 10.418, 16.252], [2.413, 0.69, 13.739], [3.777, 4.282, 15.988], [2.133, 5.87, 20.286], [5.169, 2.838, 14.188], [2.295, 0.63, 20.765]]}, "run_times": ["melt and quench of 2 cells with the learned potential PET-MAD, 64 runs (161 atoms): 2,412 to 5,776 s each on 4 vCPUs (AMD EPYC, Intel Xeon).", "r²SCAN relaxation, 127 runs (161 atoms): 145 to 1,361 s each on 16 vCPUs (AMD EPYC, Intel Xeon).", "HSE06 single point, 4 runs (161 atoms): 415 to 1,049 s each on 16 vCPUs (AMD EPYC, Intel Xeon)."]}